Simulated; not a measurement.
{"formula": "Na3Tl3SrI8", "space_group": "R-3m", "property": "orbital make-up of the electronic states", "method": {"name": "r²SCAN+rVV10, with Löwdin's projections of the states", "program": "our DFT code", "known_error": "In our tests on 61 crystals, our DFT code and VASP agreed within 0.05 eV on a centre and 1 point on a share nine times in ten, but another choice of orbitals often changes a share by 10 to 60% of itself, and typically moves a centre by 0.1 eV, or by 0.3 for an early metal's d and 0.7 for a metal's p."}, "notes": ["Our DFT code projects the states on free atoms' orbitals, made orthogonal by Löwdin's method, and our own script averages over energy, so counts and shares are approximate.", "A shell's centre is the mean energy of the middle 80% of its filled states, over all its element's atoms, and its marks are the means around their 10% and 90% points. Its count includes its share of the bonds, so a formally empty shell has one too.", "Energies are from the valence-band top, and states are counted down to −17 eV. A shell may have gaps between its marks, so its centre is a mean and needn't be a level. Weight in a distant band can pull a mark far out, and the centre too.", "The shares of the highest filled and the lowest empty state are means over any states that are degenerate with them. Those within 0.3 eV can differ, since a flatter band nearby can outweigh that state.", "The rest of the states lies in shells that aren't named, such as most elements' outer s, or in no orbital, as between the atoms. Most metals' empty p shells aren't projected on, so their neighbours' counts and shares take in part of that weight.", "The empty d shell of Sr is projected on for the shares, and not for the counts.", "The d shell of Sr is wide enough to take in part of the neighbours' states, so its weight in the filled states can be too high.", "These states are calculated without spin–orbit coupling, which would split I 5p and Tl 6p.", "The remaining notes are on the crystal's structure and ground state.", "Without spin–orbit coupling, the gap in r²SCAN+rVV10 of a halide of Tl or Pb is typically about 10% too narrow.", "With spin–orbit coupling a gap in r²SCAN+rVV10 is usually too narrow, so it needn't be nearer the real one than the gap without."], "values": {"filled_shells": {"Tl 6s": {"electrons_per_atom": 2.0, "centre_eV": -4.03, "lower_mark_eV": -4.9, "upper_mark_eV": -0.5}, "Tl 6p": {"electrons_per_atom": 0.9, "centre_eV": null, "lower_mark_eV": null, "upper_mark_eV": -1.4}, "I 5p": {"electrons_per_atom": 5.5, "centre_eV": -1.57, "lower_mark_eV": -2.6, "upper_mark_eV": -0.8}}, "shares_within_0.3_eV_of_the_valence_band_top_percent": {"I 5p": 75, "Tl 6s": 22, "Sr 4d": 1, "Tl 6p": 1, "the rest": 1}, "shares_within_0.3_eV_of_the_conduction_band_bottom_percent": {"Tl 6p": 68, "I 5p": 14, "the rest": 17}, "shares_of_the_highest_filled_state_percent": {"I 5p": 77, "Tl 6s": 22, "the rest": 1}, "shares_of_the_lowest_empty_state_percent": {"Tl 6p": 70, "I 5p": 14, "the rest": 16}}, "structure": {"cell": {"a": 9.256, "c": 24.074}, "sites": [["Na", "9d", 0.5, 0, 0.5], ["Tl", "9e", 0.5, 0, 0], ["Sr", "3b", 0, 0, 0.5], ["I", "6c", 0, 0, 0.2407], ["I", "18h", 0.1634, 0.8366, 0.0907]], "relaxed_in": "r²SCAN+rVV10", "starting_structure": "a calculated one from the Alexandria database"}, "ground_state": {"method": "r²SCAN+rVV10", "program": "our DFT code", "energy_above_hull_meV_per_atom": 23, "magnetic_order": "none"}, "notes_on_the_results": {"notes": ["Part of Tl 6p lies far down, among the s bands, which pull its lower mark down to −11.8 eV, and can pull its centre too, which comes out at −3.50 eV, so neither is given as a value."]}, "run_times": {"this_property": ["Our DFT code, r²SCAN+rVV10 single point with density of states, 2 runs (15 atoms, 4×4×4 k-mesh, 8×8×8 k-mesh for the density of states): 52 s each on 16 vCPUs (Intel Xeon).", "Of these, the runs added for the analysis of the shells (methods run: r²SCAN+rVV10) used 14 vCPU-minutes.", "Of these, the runs added for the analysis of the band edges (methods run: r²SCAN+rVV10) used 14 vCPU-minutes.", "A calculation may also rest on runs that weren't added for it."]}}